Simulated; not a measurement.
{"formula": "In3PO4", "space_group": "P6_3", "property": "point defect", "of": {"defect": "interstitial In"}, "method": {"name": "DD-RSH-CAM supercell at one k-point, with the atoms held where r²SCAN left them after a search in PBEsol, and corrected for its size", "program": "VASP 6.6.1, with our DFT code for the band gap and the permittivities, our DFT code for the step to the valence-band top, and pydefect 0.10.1 for the correction", "known_error": "This sort of defect wasn't checked systematically, but donors' levels deeper than 0.1 eV were 0.4 eV from measured ones on average, and anion vacancies' 0.2 eV. Any check of this hybrid's levels against measurement, here or in the notes, used r²SCAN's step from the supercell's highest filled level to the valence-band top. None was repeated with the hybrid's own step, which is used here. That step is calculated in our DFT code, and is taken to be the same in VASP."}, "notes": ["Charges from +1 to −1 were calculated, in a supercell of 48 atoms whose images lie 9.6 Å apart. There, at one mean-value k-point, away from Γ, VASP relaxed seven defect structures with PBEsol, and then, with r²SCAN, the best at each charge that the defect held. A relaxation stops, often at its first step in the second functional, once it is predicted to gain under 4 meV more in the first or 8 meV in the second, and that gain is counted. One that runs out of steps may have up to 50 meV left. The size correction (after Kumagai and Oba) uses a static permittivity of 19.4 to 19.8 by axis.", "Only its likeliest places were calculated, so a lower one may have been missed. Only the nearest neighbours are listed, so longer bonds may be left out.", "In our tests on nine oxides of Zn, Cd or main-group metals, DD-RSH-CAM's gap was always wider than the measured one, by 0.7 eV on average. So this gap may be too wide, and levels may lie nearer one edge or both than is given.", "The remaining notes are on the crystal's structure and ground state.", "The gap of an oxide of Zn, Cd, In or tetravalent Sn in r²SCAN is often half the real one."], "caution": "Some of these results are doubtful; see the notes after them.", "values": {"host_band_gap_eV": 1.3, "stable_charges": null, "transition_levels": [{"charges": "+1/-1", "above_valence_band_eV": 1.0, "below_conduction_band_eV": 0.3}]}, "structure": {"cell": {"a": 8.324, "c": 4.835}, "sites": [["In", "6c", 0.0871, 0.351, 0], ["P", "2b", "1/3", "2/3", 0.5107], ["O", "2b", "1/3", "2/3", 0.1896], ["O", "6c", 0.1319, 0.5513, 0.6177]], "relaxed_in": "r²SCAN", "starting_structure": "a calculated one, made by putting other elements into a structure from the Materials Project or the Crystallography Open Database and relaxing it with the learned potential PET-OMat"}, "ground_state": {"method": "r²SCAN", "program": "our DFT code", "energy_above_hull_meV_per_atom": 51, "magnetic_order": "none"}, "notes_on_the_results": {"notes": ["VASP then ran DD-RSH-CAM on three of the defect's structures and on the perfect cell, with the atoms held. Those are the states that were stable in r²SCAN or might become so, and the hybrid hasn't tested any other charge. The valence-band top is the perfect cell's highest level, moved by DD-RSH-CAM's own step from its k-point to the true top, and the gap of 1.3 eV is DD-RSH-CAM's by our DFT code. The step from the perfect cell's highest filled level to the valence-band top is 0.35 eV, by two DD-RSH-CAM runs in our DFT code on r²SCAN's structures: the perfect supercell at its one k-point, and the crystal's own cell on a k-mesh. Having only one k-point shifts that level, usually downwards through the exact exchange, and counting the step from it cancels that error. DD-RSH-CAM's share of exact exchange falls from 100% at short range to 15% at long range, which is the inverse of the crystal's electronic permittivity, and is half way between at 0.4 Å.", "The study in r²SCAN has these doubts. The charge 0 misses being stable by 0.16 eV. But its electron is taken to move with the conduction-band bottom from r²SCAN to HSE06, which adds 0.12 eV, while those at −1 aren't, in much the same structure. So it may be stable, and its energy and levels aren't settled. A separate search, for the crystal's doping limits, found this defect lower, with a formation energy at the valence-band top of −0.42 eV at a charge of +3 and −0.08 eV at +2. So which charges are stable isn't settled, nor is any level or energy that this undercuts. Whether a charge more negative than 0 is stable isn't known, since that turns on an energy that this method can't give. The hybrid ran only on its structures, so a level beside a charge of +3 and +2 isn't settled here either.", "As the Fermi level rises through the gap, the defect's charge seems to go from +1 to −1. (+1/−1) lies 1.00 eV above the valence-band top and 0.30 eV below the conduction-band bottom. It takes more than one electron at once, but there the charge 0 lies 0.04 eV higher, so near that a negative U isn't shown.", "Counting from the valence-band top, the study from r²SCAN's energies, in HSE06's gap of 1.2 eV, has (+1/−1) at 0.91 eV. That puts (+1/−1) 0.27 eV below HSE06's conduction-band bottom. Not all of that study's levels are settled. That study's figures are by VASP.", "At a charge of +1, it has 6 In at 3.07 to 3.16 Å. At a charge of −1, it has 6 In at 2.94 to 3.22 Å.", "At a charge of −1 at least one starting structure didn't settle, or rearranged the whole cell, and is left out."]}, "run_times": {"this_property": ["Our DFT code, r²SCAN DFPT permittivity and Born charges with their ground state (16 atoms, 96 k-points, further k-points of its own for the field's response): 44 s on 16 vCPUs (AMD EPYC).", "Our DFT code, RPA@r²SCAN dielectric matrix at one q-point with its ground state (16 atoms, 2 k-points, 1,210 empty bands, 150 eV screening cutoff): 30 s on 16 vCPUs (Intel Xeon).", "Our DFT code, DD-RSH-CAM single point (16 atoms, 96 k-points): 1.8 min on 16 vCPUs (AMD EPYC).", "Our DFT code, DD-RSH-CAM's screened stand-in single point with band energies (16 atoms, 96 k-points, bands at 4 k-points): 3.4 min on 16 vCPUs (AMD EPYC).", "Our DFT code, r²SCAN single point (16 atoms, 45 k-points): 10 s on 4 vCPUs (Intel Xeon).", "Our DFT code, HSE06 single point with band energies (16 atoms, 96 k-points, bands at 4 k-points): 3.0 min on 16 vCPUs (AMD EPYC).", "Our DFT code, r²SCAN single point with band energies (16 atoms, 96 k-points, bands at 4 k-points): 21 s on 4 vCPUs (AMD EPYC).", "Our DFT code, r²SCAN DFPT Γ-point phonons, permittivity and Born charges with their ground state (16 atoms, 96 k-points, further k-points of its own for the field's response): 85 s on 16 vCPUs (AMD EPYC).", "pydefect, finite-size charge corrections, 9 runs: 2 to 3 s each on 4 vCPUs, summing to 22 s.", "Our DFT code, DD-RSH-CAM single point of the perfect supercell for the step to the valence-band top (48 atoms, 1 k-point): 60 s on 16 vCPUs (Intel Xeon).", "Our DFT code, DD-RSH-CAM single point with band edges for the step to the valence-band top (16 atoms, 80 k-points): 2.8 min on 16 vCPUs (Intel Xeon).", "Its runs, timed or not, include those on the perfect crystal, and the semilocal search for the defect's structures."]}}